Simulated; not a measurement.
{"formula": "ScInSe2", "space_group": "R3m", "property": "point defect", "of": {"defect": "F on Se's site", "site": ["Se", "3a", 0, 0, 0.3999]}, "method": {"name": "HSE06 supercell at one k-point, with the atoms held where r²SCAN+rVV10 left them after a search in PBEsol, and corrected for its size", "program": "VASP 6.6.1, with our DFT code for the band gap and the permittivities, our DFT code for the step to the valence-band top, and pydefect 0.10.1 for the correction", "known_error": "Twenty donors' levels were 0.13 eV from measured ones on average, but the eight deeper than 0.1 eV were 0.3 off and the worst 1.2; those tests had no host whose gap r²SCAN closes. Any check of this hybrid's levels against measurement, here or in the notes, used r²SCAN's step from the supercell's highest filled level to the valence-band top. None was repeated with the hybrid's own step, which is used here. That step is calculated in our DFT code, and is taken to be the same in VASP."}, "notes": ["Only the nearest neighbours are listed, so longer bonds may be left out."], "caution": "The crystal's structure or ground state is in some doubt; see the notes after the results.", "structure": {"cell": {"a": 3.869, "c": 23.192}, "sites": [["Sc", "3a", 0, 0, 0], ["In", "3a", 0, 0, 0.168], ["Se", "3a", 0, 0, 0.3999], ["Se", "3a", 0, 0, 0.6007]], "relaxed_in": "r²SCAN+rVV10", "starting_structure": "a calculated one from the Alexandria database"}, "values": {"host_band_gap_eV": 0.4, "stable_charges": [1, -1], "transition_levels": [{"charges": "+1/-1", "above_valence_band_eV": 0.17, "below_conduction_band_eV": 0.23}]}, "ground_state": {"method": "r²SCAN+rVV10", "program": "our DFT code", "energy_above_hull_meV_per_atom": 46, "magnetic_order": "none"}, "notes_on_the_results": {"notes": ["Charges from +1 to −1 were calculated, in a supercell of 48 atoms whose images lie 11.2 Å apart. There, at one mean-value k-point, away from Γ, VASP relaxed twelve defect structures with PBEsol, and then, with r²SCAN+rVV10, the best at each charge that the defect held. A relaxation stops, often at its first step in the second functional, once it is predicted to gain under 4 meV more in the first or 8 meV in the second, and that gain is counted. One that runs out of steps may have up to 50 meV left. The size correction (after Kumagai and Oba) uses a static permittivity of 31 to 83 by axis. That permittivity may not be converged. Of two sites it is on the one that is lowest at a charge of +1, by 0.00 eV in PBEsol. Its other charges were started only there, and on another site its levels may differ.", "VASP then ran HSE06 on three of the defect's structures and on the perfect cell, with the atoms held. Those are the states that were stable in r²SCAN or might become so, and the hybrid hasn't tested any other charge. The valence-band top is the perfect cell's highest level, moved by HSE06's own step from its k-point to the true top, and the gap of 0.4 eV is HSE06's by our DFT code. The step from the perfect cell's highest filled level to the valence-band top is 0.84 eV, by two HSE06 runs in our DFT code on r²SCAN+rVV10's structures: the perfect supercell at its one k-point, and the crystal's own cell on a k-mesh. Having only one k-point shifts that level, usually downwards through the exact exchange, and counting the step from it cancels that error.", "As the Fermi level rises through the gap, the defect's charge goes from +1 to −1. (+1/−1) lies 0.17 eV above the valence-band top and 0.23 eV below the conduction-band bottom. It takes more than one electron at once (negative U), and there the charge 0 lies 0.11 eV higher.", "Counting from the valence-band top, the study from r²SCAN+rVV10's energies, in the same gap, has (+1/−1) at 0.08 eV.", "At a charge of +1, it has 3 Sc at 2.26 Å, where Se had 3 Sc at 2.72 Å and 3 In at 3.24 Å (of which 3 In are now 4.10 Å away), and lies 0.9 Å off the site. At a charge of −1, it has 3 Sc at 2.28 Å, where Se had 3 Sc at 2.72 Å and 3 In at 3.24 Å (of which 3 In are now 3.58 to 4.43 Å away), and lies 0.9 Å off the site, and 4 In atoms have moved 0.8 to 0.9 Å off their sites.", "The remaining notes are on the crystal's structure and ground state.", "Another structure of this formula, one built by analogy with a form of TlScSe₂, in space group R-3m, lies 10 meV per atom below the crystal.", "In r²SCAN+rVV10, a gap as narrow as this crystal's is often half the real one, or less."]}, "run_times": {"this_property": ["Our DFT code, r²SCAN single point, 3 runs (4 atoms): from 7 s (100 k-points) to 36 s (2,646 k-points) on 4 vCPUs (AMD EPYC), summing to 52 s.", "Our DFT code, r²SCAN single point with band energies, 3 runs (4 atoms, 256 k-points): from 11 s (bands at 19 k-points) to 20 s (bands at 151 k-points) on 4 vCPUs (AMD EPYC), summing to 43 s.", "Our DFT code, HSE06 single point with band energies (4 atoms, 196 k-points, bands at 2 k-points): 53 s on 16 vCPUs (AMD EPYC).", "Our DFT code, r²SCAN single point with band energies (4 atoms, 256 k-points, bands at 4 k-points): 7 s on 4 vCPUs (AMD EPYC).", "Our DFT code, r²SCAN DFPT Γ-point phonons, permittivity and Born charges with their ground state (4 atoms, 256 k-points, 500-point k-mesh for the density and further k-points of its own for the field's response): 35 s on 16 vCPUs (AMD EPYC).", "Our DFT code, r²SCAN DFPT Γ-point phonons with their ground state (4 atoms, 1,323 k-points): 27 s on 16 vCPUs (AMD EPYC).", "pydefect, finite-size charge corrections, 13 runs: 2 to 3 s each on 4 vCPUs (AMD EPYC), summing to 36 s.", "Our DFT code, HSE06 single point of the perfect supercell for the step to the valence-band top (48 atoms, 1 k-point): 30 s on 16 vCPUs (Intel Xeon).", "Our DFT code, HSE06 single point with band edges for the step to the valence-band top (4 atoms, 256 k-points): 21 s on 16 vCPUs (Intel Xeon).", "Its runs, timed or not, include those on the perfect crystal, and the semilocal search for the defect's structures."]}}